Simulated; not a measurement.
{"fragment": "cyclo[C(CHC)CCHCHCH]", "formula": "C7H4", "face": "Rh(211)", "about": "Part of a network of reactions for the thermal atomic layer deposition of Rh on itself. The slab was cut from the crystal at rev-vdW-DF2's lattice (a = 3.811 Å), and is 8.4 Å thick, with its lowest 50% of atoms held. It has (111) terraces three atoms wide, between (100) steps. In rev-vdW-DF2's tests of this slab with Cl, CO and an adatom, a finer k-mesh than the energies' moved an energy of adsorption by up to 0.02 eV (1.3%), a wider cell (where the site was the same) by 0.006 eV (0.4%), and more held layers by 0.03 eV (1.7%), where the percentages are of those energies' mean size. The clean slab has no moment in rev-vdW-DF2, but r²SCAN+rVV10 has a magnetic state that is 2 meV an atom lower, which isn't used.", "method": "Plane-wave PAW DFT. rev-vdW-DF2 made the structures and vibrations, from starts that learned potentials proposed, and r²SCAN+rVV10, optB88-vdW and RPBE are single points on those structures. optB88-vdW is close kin to rev-vdW-DF2, so their agreement shows little, and RPBE has no dispersion, so it binds large fragments too weakly. A star marks what is adsorbed. Each fragment is alone in its cell on a clean face, where a film that grows is crowded and rough. Energies are electronic, with no zero-point energy unless they say so. The slab is Rh72, with its lowest 36 atoms held, in a cell of 1.07 nm² by 25 Å, with a dipole correction. Its k-mesh is 2×2 shifted for structures and 3×3 for energies, which are extrapolated from a Gaussian smearing of 0.2 eV. Each energy had a search for lower electronic states. rev-vdW-DF2's also tested for a magnet, and the other methods have spin only where it found one. Free molecules and solids were relaxed in rev-vdW-DF2 too, in cells and meshes of their own, and each method has one cutoff for them and the slab. Atoms count as bonded within 1.22 times the sum of their covalent radii plus 0.1 Å, and hollows of different stacking aren't told apart. Wavenumbers are with the slab held still, so by the reduced mass the stretch of a bond to one of its atoms is too low, by up to about half where that atom is much the lighter.", "search": "The learned potential PET-MAD relaxed 112 starts, which were made by docking it at random sites. It then tried 96 changes to the lowest. Another learned potential relaxed 144 more starts. DFT relaxed 5 of the proposed structures.", "known_errors": ["Against 9 binding energies of H, O and small molecules on Ru, Rh and Ir, derived from measurements, the mean absolute error was 0.33 eV (29% of the mean size) in rev-vdW-DF2, 0.49 (43%) in r²SCAN+rVV10, 0.33 (29%) in optB88-vdW and 0.29 (25%) in RPBE. In rev-vdW-DF2, all of them were too strong. RPBE's error is mostly that of NH₃ and two alkanes, which it binds too weakly or not at all. In rev-vdW-DF2, 7 differences between them of over 0.2 eV (0.61 on average) were 25% off, and 100% had the right sign. So rev-vdW-DF2 missed our pass mark (0.2 eV and 25%, with differences under 50% off and 85% right in sign). Trends between faces are barely tested. No measured case had a halogen, a precursor or a large ligand, or was on Mo or a compound.", "A random 75 early fragments were searched again, about three times as hard and from another seed. In rev-vdW-DF2 that found a state over 0.1 eV lower (3% of a mean formation energy) in 6 of them, by at most 0.8 eV. The larger ones among them had had about 50 to 65 starts on PET-MAD, where later ones have 112."], "first_starts_that_became_something_else_on_PET-MAD": {"cyclo[C(CHC)CCHCCH]* + H*": 2, "cyclo[C(CHC)CCHCHC]* + H*": 1, "cyclo[C(CC)CCHCHCH]* + H*": 1}, "formation_energy_eV": {"reaction": "7 CH4(g) → cyclo[C(CHC)CCHCHCH]* + 12 H2(g)", "rev-vdW-DF2": 6.56, "r²SCAN+rVV10": 7.21, "optB88-vdW": 6.82, "RPBE": 9.33, "range": "2.77 eV, 37% of their mean size (0.65 eV without RPBE)", "signs": "agree"}, "in_rev-vdW-DF2": {"bonded": "C to 3 Rh; C to 1 Rh (×4); C to 2 Rh (×2)", "bonds_to_the_slab_Å": {"C1–Rh(s)": [1.97, 1.98, 2.05], "C2–Rh(s)": [2.21], "C4–Rh(s)": [2.18], "C5–Rh(s)": [2.02, 2.23], "C6–Rh(s)": [2.28], "C8–Rh(s)": [2.13], "C10–Rh(s)": [2.44, 2.51]}, "own_bonds_Å": {"C1–C2": 1.44, "C2–C4": 1.45, "C4–C5": 1.51, "C5–C6": 1.44, "C6–C8": 1.46, "C4–C10": 1.44, "C8–C10": 1.45}, "bader_charge_e": -0.69, "bader_charges_e": {"C1": -0.31, "C2": -0.07, "C4": -0.07, "C5": -0.19, "C6": -0.1, "C8": -0.1, "C10": -0.11}, "work_function_eV": {"clean": 5.15, "with_it": 4.46}, "d_band_centre_of_the_bonded_atoms_when_clean_eV": -1.79, "largest_move_of_a_slab_atom_Å": 0.16, "wavenumbers_cm-1": "131 199 267 294 301 348 384 427 465 557 578 597 649 740 747 759 787 842 906 977 1002 1082 1099 1152 1184 1252 1280 1321 1370 2971 3008 3076 3107", "poses_and_their_eV_above_it_on_the_structures_mesh": [["C to 3 Rh; C to 1 Rh (×4); C to 2 Rh (×2)", 0.0], ["C to 3 Rh (×2); C to 1 Rh (×5)", 0.23], ["C to 3 Rh; C to 1 Rh (×5); C to 2 Rh", 0.31], ["C to 3 Rh; C to 2 Rh; C to 1 Rh", 0.47]], "structure_Å": "C1 0.00 0.00 0.06; C2 -0.06 -0.91 1.17; H3 -0.70 -0.72 2.05; C4 1.05 -1.84 1.26; C5 2.41 -1.68 0.62; C6 3.16 -2.84 1.05; H7 4.25 -2.88 1.18; C8 2.29 -3.75 1.80; H9 2.69 -4.48 2.51; C10 1.02 -3.09 1.97; H11 0.28 -3.37 2.73; Rh(s) 0.80 -1.10 -1.48; Rh(s) -1.32 0.59 -1.29; Rh(s) 1.16 1.44 -0.61; Rh(s) -0.53 -2.80 0.12; Rh(s) 2.90 -2.85 -1.21; Rh(s) 3.24 -0.28 -0.58; Rh(s) 1.46 -4.69 0.09"}, "run_times": ["a search for a fragment's poses with the learned potential PET-MAD (83 atoms): 842 s on 16 vCPUs (Intel Xeon).", "relaxations with a learned potential, and not DFT (83 atoms): 22 s on one shared H100.", "rev-vdW-DF2 relaxation of a slab, 6 runs (72 to 83 atoms): 34 to 241 s each on 16 vCPUs (AMD EPYC, Intel Xeon).", "rev-vdW-DF2 single point on a slab, with a search for lower electronic states, 3 runs (72 to 83 atoms): 25 to 396 s each on 16 vCPUs (AMD EPYC).", "r²SCAN+rVV10 single point on a slab, with a search for lower electronic states, 2 runs (72 to 83 atoms): 122 to 370 s each on 16 vCPUs (AMD EPYC).", "optB88-vdW single point on a slab, with a search for lower electronic states, 2 runs (72 to 83 atoms): 38 to 75 s each on 16 vCPUs (AMD EPYC, Intel Xeon).", "RPBE single point on a slab, with a search for lower electronic states, 2 runs (72 to 83 atoms): 29 to 143 s each on 16 vCPUs (AMD EPYC, Intel Xeon).", "rev-vdW-DF2 force constants of an adsorbate by finite differences in the DFT code, 2 runs (83 atoms): 557 to 966 s each on 16 vCPUs (AMD EPYC, Intel Xeon)."]}